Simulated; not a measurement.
{"formula": "Na3OsO5", "space_group": "P3_121", "property": "band gap", "method": {"name": "HSE06, without phonons or spin–orbit coupling", "program": "dft", "known_error": "In our one test on a magnet of a 4d or 5d metal HSE06's gap was about 2 eV wider than the measured one, and in 44 magnetic insulators of 3d metals it missed by 0.7 eV on average."}, "notes": ["Whether the gap is direct is judged in the zone of the magnetic cell, which is twice as large as the crystal's primitive cell and folds its bands.", "Spin–orbit coupling, which is left out, may change this gap.", "An atomic sphere holds only a third to three quarters of a 4d or 5d ion's spin.", "The remaining notes are on the crystal's structure and ground state.", "The magnetic orders were compared without spin–orbit coupling, which is strong on Os, and can change which is lowest.", "r²SCAN can choose the wrong magnetic order, or give one to a crystal that really has none."], "values": {"band_gap_eV": 1.98, "gap_type": "indirect, but nearly direct", "least_direct_gap_eV": 1.99, "band_gap_with_spin_orbit_eV": null, "sizes_of_the_largest_moments_within_atomic_spheres_μB": {"Os": 0.37}}, "structure": {"cell": {"a": 5.514, "c": 13.358}, "sites": [["Na", "3a", 0.2721, 0, "1/3"], ["Na", "6c", 0.0964, 0.3843, 0.919], ["Os", "3b", 0.3903, 0, "5/6"], ["O", "3b", 0.7084, 0, "5/6"], ["O", "6c", 0.1622, 0.8395, 0.9403], ["O", "6c", 0.1712, 0.6601, 0.7688]], "relaxed_in": "r²SCAN", "starting_structure": "a calculated one from the Materials Project"}, "ground_state": {"method": "r²SCAN", "program": "dft", "energy_above_hull_meV_per_atom": 0, "band_gap_eV": 0.7, "band_gap_with_spin_orbit_eV": 0.65, "magnetic_order": "antiferromagnetic"}, "notes_on_the_results": {"notes": ["HSE06 with spin–orbit coupling isn't set up here for magnets. The change that the coupling makes in r²SCAN would leave a gap of 1.92 eV, but what it does to this partly filled shell there needn't hold in HSE06."]}, "run_times": {"this_property": ["HSE06 single point with band energies (54 atoms, 16 k-points, bands at 7 k-points, spin-polarised): 5.5 min on 32 vCPUs (AMD EPYC)."]}}